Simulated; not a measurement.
{"formula": "GeSi", "space_group": "F-43m", "property": "a dopant's or impurity's charge states, levels and formation energy", "of": {"defect": "interstitial Cr"}, "series": ["Guests between the atoms in GeSi (F-43m)", "Cr between the atoms in different crystals"], "results": {"r²SCAN": {"method": {"name": "r²SCAN supercell at one k-point, searched from several starting structures in PBEsol, corrected for its size, and set against HSE06's band edges, with the energies of the states that are stable or nearly so from a larger supercell of 128 atoms at four k-points", "program": "VASP 6.6.1 for the supercells and the alignment of the band edges, and our DFT code for the host's permittivities, gap in HSE06 and competing phases, with our own scripts for the search, the relaxations and the size correction", "known_error": "As it's run here, against 10 measured levels of interstitials (all in Si or Ge), this method was 0.08 eV off on average, or 7% of the gap (18% at worst), where guessing mid-gap is 27% off. Any that it didn't find in the gap (2) count as at its edge. That passed our mark. The tests of the method as it's run here weren't blind: the calculation, and our rules for which values count, were refined after results on those cases had been seen, though nothing was fitted to them. Formation energies were checked only for 8 interstitial 3d metals in Si, and were 0.43 eV (16%) from measured ones on average, and mostly too low.", "formation_energies": "They are VASP's, all raised by 0.01 eV, which is our DFT code's difference from it on single points at a charge of +1, each with its own elements. That is because VASP's PAW files here are lighter."}, "values": {"host_band_gap_in_HSE06_eV": 1.09, "stable_charges": [1, 0], "transition_levels": [{"charges": "+1/0", "above_valence_band_eV": 0.93, "below_conduction_band_eV": 0.17}], "formation_energy_with_fermi_level_at_valence_band_top_eV": {"+2": 2.51, "+1": 2.23, "0": 3.16, "-1": 4.36, "-2": 6.15}, "formation_energy_with_fermi_level_in_mid_gap_eV": 2.78, "growth_for_these_energies": {"favours_the_defect": "most", "chemical_potentials_from_elements_at_0_K_eV": {"Cr": -0.79}, "in_equilibrium_with": ["the phases into which the crystal would decompose, in its place", "elemental Si", "solid CrSi₂ from the Materials Project"]}, "unpaired_electrons": {"+1": 5, "0": 4}, "capture_of_a_carrier": {"check_of_the_relaxation_energy": {"method": "r²SCAN in VASP, on its own structures, corrected for each cell's size", "in_the_first_supercell_at_one_k_point_eV": 0.12, "in_128_atoms_with_four_k_points_eV": 0.01, "note": "If the defect's level is nearly degenerate, those four can hide a real Jahn–Teller distortion, and that cell's value may itself be too low."}, "doubt": "In r²SCAN a larger supercell with four k-points makes the relaxation energy 92% lower. If the defect's level is nearly degenerate, those four can hide a real Jahn–Teller distortion, and that cell's value may itself be too low. Neither cell's value is known to be right. This capture's own is the first cell's, so it and the distance, Huang–Rhys factor, barrier and emission that go with it can't be trusted. The zero-phonon line doesn't depend on it.", "charge_before": 0, "captures": "hole", "zero_phonon_line_eV": 0.93, "relaxation_energy_eV": 0.12, "mean_phonon_energy_meV": 37, "huang_rhys_factor": null, "classical_barrier_to_nonradiative_capture_eV": null, "emission_peak_if_radiative_eV": null, "emission_width_at_300_K_eV": null}}, "bader_charges": {"method": "Bader's partition of r²SCAN's density in our DFT code, on VASP's structures and spins, in units of e. They are usually much smaller than formal charges.", "by_the_cell's_charge": {"+1": {"guest": 0.76, "nearest_neighbours": [{"element": "Ge", "count": 6, "mean_charge": -0.37, "in_the_perfect_crystal": -0.35}, {"element": "Si", "count": 4, "mean_charge": 0.13, "in_the_perfect_crystal": 0.35}]}, "0": {"guest": 0.67, "nearest_neighbours": [{"element": "Ge", "count": 6, "mean_charge": -0.39, "in_the_perfect_crystal": -0.35}, {"element": "Si", "count": 4, "mean_charge": 0.14, "in_the_perfect_crystal": 0.35}]}}}, "second_code": {"method": "Our DFT code repeated the stable states in r²SCAN as single points on VASP's structures and spins, with its own PAW files and its own energies of the elements. It then searched each for a lower electronic state, with the spin free and the atoms held. The structures, the band edges, any change in a larger supercell and any hydrogen-like estimate are taken from the first calculation, so those aren't checked.", "levels_above_valence_band": {"(+1/0)": {"VASP_eV": 0.93, "dft_eV": 0.93, "difference_as_percent_of_the_gap": -0.1}}, "formation_energy_from_the_elements_in_mid_gap": {"VASP_eV": 1.98, "dft_eV": 1.99, "difference_as_percent": 0.6}, "search_by_charge": {"+1": "It found no state more than 0.05 eV lower.", "0": "It found no state more than 0.05 eV lower."}}}, "HSE06": {"method": {"name": "HSE06 supercell at one k-point, with the atoms relaxed from where r²SCAN left them after a search in PBEsol, and corrected for its size, with r²SCAN's changes of energy in a larger supercell of 128 atoms at four k-points", "program": "Our DFT code, after the semilocal runs in VASP 6.6.1, with our own scripts for the search, the relaxations and the size correction", "known_error": "As it's run here, against 9 measured levels of interstitials (all in Si or Ge), this method was 0.13 eV off on average, or 12% of the gap (28% at worst), where guessing mid-gap is 26% off. Any that it didn't find in the gap (2) count as at its edge. That missed our pass mark, since it lacked over a fifth of the levels. It gave no value for 1 more. The tests of the method as it's run here weren't blind: the calculation, and our rules for which values count, were refined after results on those cases had been seen, though nothing was fitted to them."}, "values": {"host_band_gap_eV": 1.09, "stable_charges": [1, 0], "transition_levels": [{"charges": "+1/0", "above_valence_band_eV": 1.06, "below_conduction_band_eV": 0.03, "doubt": "One of its states may have a widely spread carrier, so it is less sure"}]}}, "DD-RSH-CAM": {"method": {"name": "DD-RSH-CAM supercell at one k-point, with the atoms relaxed from where r²SCAN left them after a search in PBEsol, and corrected for its size, with r²SCAN's changes of energy in a larger supercell of 128 atoms at four k-points", "program": "Our DFT code, after the semilocal runs in VASP 6.6.1, with our own scripts for the search, the relaxations and the size correction", "known_error": "As it's run here, against 9 measured levels of interstitials (all in Si or Ge), this method was 0.23 eV off on average, or 20% of the gap (54% at worst), and mostly too high, where guessing mid-gap is 26% off. Any that it didn't find in the gap (2) count as at its edge. That missed our pass mark, since it lacked over a fifth of the levels. It gave no value for 1 more. The tests of the method as it's run here weren't blind: the calculation, and our rules for which values count, were refined after results on those cases had been seen, though nothing was fitted to them."}, "values": {"host_band_gap_eV": 1.01, "stable_charges": [1, 0], "transition_levels": [{"charges": "+1/0", "above_valence_band_eV": 0.98, "below_conduction_band_eV": 0.03, "doubt": "One of its states may have a widely spread carrier, so it is less sure"}]}}}, "agreement": "The functionals r²SCAN, HSE06 and DD-RSH-CAM agree that this defect can turn positive (a donor level), and that it is stable at a charge of +1 and 0. A level counts here however deep it is, and needn't dope the crystal. The one level that can be compared is (+1/0): r²SCAN, HSE06 and DD-RSH-CAM put it 85%, 97% and 97% of the way up their gaps, and differ by 12% of the gap. These results aren't independent: the hybrids start from r²SCAN's structures and spins, or from each other's, and try no other charge, and r²SCAN takes HSE06's band edges.", "formation_energy_from_the_elements_in_mid_gap": {"about": "The guest comes from its element at 0 K, and any atom that it replaces returns to its own, so no compound limits their chemical potentials. The Fermi level is in the middle of HSE06's gap, and each method has its own lowest charge there. The elements have r²SCAN's structures and magnetic orders in each method, but for weak moments and moves worth under 0.05 eV, and any change that r²SCAN found in a larger supercell is added in each. Unless it's noted otherwise, the r²SCAN and rev-vdW-DF2 values are VASP's, shifted by our DFT code's difference from it on single points in r²SCAN. The HSE06 value comes from the same code and supercells as its levels, with no dispersion forces. The rev-vdW-DF2 value comes from single points in VASP on r²SCAN's structures and spins, at each charge within 0.5 eV of the lowest in r²SCAN. HSE06's and rev-vdW-DF2's formation energies haven't been checked against measurements. HSE06's value rests on elemental Cr, and a hybrid is poorly suited to a magnetic metal.", "r²SCAN": {"program": "VASP, shifted towards our DFT code", "charge": 1, "energy_eV": 1.99}, "HSE06": {"program": "our DFT code", "charge": 1, "energy_eV": 1.7, "by_charge_with_fermi_level_at_valence_band_top_eV": {"+1": 1.16, "0": 2.22}}, "rev-vdW-DF2": {"program": "VASP, shifted towards our DFT code", "charge": 1, "energy_eV": 2.39}, "agreement": {"on_the_sign": "they agree", "spread_eV": 0.69, "spread_as_percent_of_the_mean_size": 34}}, "explaining_quantities": {"about": "These are for the first supercell, and the charges that came out stable, except those whose energy is only an estimate. Each functional relaxes from the last one's structure, and stops once it's predicted to gain under 8 meV more (16 in r²SCAN, after its first step), so distances may be a few hundredths of an Å off its own minimum, or still the last one's. One k-point can split bonds that should be equal, by as much as 6% for a soft centre in a narrow gap, and so a splitting of that size doesn't show a real distortion. A guest's move off its site may be false too. Orbitals are Kohn–Sham ones at the supercell's one k-point, which misses the band edges, and count from that functional's own valence-band top with no correction for the cell's charge, so they aren't transition levels. The nearest atoms needn't all be bonded.", "host_band_edges_on_r²SCAN's_structure_with_the_mean_potentials_aligned": {"r²SCAN": {"valence_band_top_eV": 0.0, "conduction_band_bottom_eV": 0.78}, "HSE06": {"valence_band_top_eV": -0.21, "conduction_band_bottom_eV": 0.89}}, "host_static_permittivity_in_r²SCAN_principal_values": [13.0, 13.0, 13.0], "r²SCAN": {"moments_and_shares": "within VASP's atomic spheres", "by_charge": {"+1": {"no_atom_moved_in_this_functional": true, "nearest_atoms_Å": {"Si": [2.48, 2.48, 2.51, 2.51], "Ge": [2.78, 2.79, 2.8, 2.8, 2.8, 2.84]}, "largest_move_of_a_host_atom_Å": 0.09, "the_cell's_moment_μB": 5, "moment_on_the_guest_μB": 3.44, "highest_filled_orbital": {"eV": 0.0, "percent_on_the_guest": 34}, "lowest_empty_orbital": {"eV": 0.99, "percent_on_the_guest": 27}}, "0": {"no_atom_moved_in_this_functional": true, "nearest_atoms_Å": {"Si": [2.4, 2.49, 2.49, 2.5], "Ge": [2.76, 2.77, 2.78, 2.81, 2.82, 2.82]}, "largest_move_of_a_host_atom_Å": 0.1, "the_cell's_moment_μB": 4, "moment_on_the_guest_μB": 3.11, "highest_filled_orbital": {"eV": 0.8, "percent_on_the_guest": 40}, "lowest_empty_orbital": {"eV": 1.07, "percent_on_the_guest": 30}}}}, "HSE06": {"moments_and_shares": "Hirshfeld's and Voronoi's, in our DFT code", "by_charge": {"+1": {"nearest_atoms_Å": {"Si": [2.49, 2.49, 2.51, 2.51], "Ge": [2.8, 2.81, 2.81, 2.81, 2.81, 2.84]}, "largest_move_of_a_host_atom_Å": 0.1, "the_cell's_moment_μB": 5, "moment_on_the_guest_μB": 3.84, "highest_filled_orbital": {"eV": -0.14, "percent_on_the_guest": 12}, "lowest_empty_orbital": {"eV": 1.41, "percent_on_the_guest": 6}}, "0": {"nearest_atoms_Å": {"Si": [2.43, 2.5, 2.5, 2.51], "Ge": [2.78, 2.81, 2.81, 2.82, 2.82, 2.82]}, "largest_move_of_a_host_atom_Å": 0.11, "the_cell's_moment_μB": 4, "moment_on_the_guest_μB": 3.68, "highest_filled_orbital": {"eV": 1.08, "percent_on_the_guest": 10}, "lowest_empty_orbital": {"eV": 1.51, "percent_on_the_guest": 5}}}}, "DD-RSH-CAM": {"moments_and_shares": "Hirshfeld's and Voronoi's, in our DFT code", "by_charge": {"+1": {"nearest_atoms_Å": {"Si": [2.5, 2.5, 2.52, 2.52], "Ge": [2.8, 2.81, 2.81, 2.82, 2.82, 2.84]}, "largest_move_of_a_host_atom_Å": 0.11, "the_cell's_moment_μB": 5, "moment_on_the_guest_μB": 3.98, "highest_filled_orbital": {"eV": -0.18, "percent_on_the_guest": 5}, "lowest_empty_orbital": {"eV": 1.34, "percent_on_the_guest": 4}}, "0": {"nearest_atoms_Å": {"Si": [2.49, 2.51, 2.51, 2.52], "Ge": [2.8, 2.81, 2.81, 2.81, 2.82, 2.83]}, "largest_move_of_a_host_atom_Å": 0.11, "the_cell's_moment_μB": 4, "moment_on_the_guest_μB": 3.93, "highest_filled_orbital": {"eV": 0.99, "percent_on_the_guest": 4}, "lowest_empty_orbital": {"eV": 1.4, "percent_on_the_guest": 5}}}}}, "structure": {"host": {"relaxed_in": "r²SCAN", "relaxed_by": "our DFT code", "cell": {"a": 5.547}, "sites": [["Ge", "4a", 0, 0, 0], ["Si", "4c", 0.25, 0.25, 0.25]], "starting_structure": "a calculated one from the Materials Project"}, "defect_in_r²SCAN": {"supercell_vectors_Å": [[-8.32, 0.0, 8.32], [0.0, 8.32, 8.32], [-8.32, 8.32, 0.0]], "the_16_nearest_atoms_from_the_guest_by_charge_Å": {"+1": [["Si", -1.44, 1.42, 1.44], ["Si", 1.44, 1.41, -1.44], ["Si", -1.43, -1.47, -1.44], ["Si", 1.43, -1.47, 1.44], ["Ge", 0.0, 2.78, 0.0], ["Ge", -2.79, -0.04, 0.0], ["Ge", 2.79, -0.04, 0.0], ["Ge", 0.0, -0.04, 2.8], ["Ge", 0.0, -0.04, -2.8], ["Ge", 0.0, -2.84, 0.0], ["Si", -1.4, 4.14, -1.4], ["Si", 1.4, 4.14, 1.4], ["Si", -4.16, 1.37, -1.39], ["Si", 4.16, 1.37, 1.39], ["Si", -1.39, 1.37, -4.16], ["Si", 1.39, 1.37, 4.16]], "0": [["Si", 1.38, -1.39, 1.38], ["Si", -1.43, -1.44, -1.44], ["Si", 1.45, 1.43, -1.43], ["Si", -1.44, 1.44, 1.45], ["Ge", -0.02, 2.76, -0.02], ["Ge", -2.77, 0.0, -0.01], ["Ge", 0.0, 0.0, -2.78], ["Ge", -0.03, -0.02, 2.81], ["Ge", 2.81, -0.02, -0.03], ["Ge", -0.03, -2.82, -0.02], ["Si", 1.38, 1.4, 4.14], ["Si", 1.37, 4.16, 1.37], ["Si", 4.15, 1.4, 1.37], ["Si", -4.16, -1.38, 1.38], ["Si", -1.42, -1.38, 4.15], ["Si", -1.41, -4.16, 1.38]]}}}, "notes": {"on all the methods": ["Charges from +4 to −2 were calculated, in a supercell of 54 atoms whose images lie 11.8 Å apart. There, at one mean-value k-point, away from Γ, VASP relaxed 87 defect structures with PBEsol, and then, with r²SCAN, the best at each charge that the defect held. A relaxation stops, often at its first step in the second functional, once it is predicted to gain under 4 meV more in the first or 8 meV in the second (16 after its first step), and that gain is counted. One that runs out of steps may have up to 50 meV left. The size correction (after Kumagai and Oba) uses a static permittivity of 13.0. Of the structures in PBEsol, 48 began from random places, at charges of +2, +1, 0 and −1. Where PBEsol left other forms near the best there, the lowest few were relaxed in r²SCAN too. That stage found no clearly lower state that is counted.", "Only its likeliest places and some random ones were calculated, so a lower one may have been missed.", "A guest that takes a host atom's site, and leaves that atom between the others, can count as this defect too, but the search often misses such forms. The values aren't compared with those of the two as separate defects, which may cost less.", "Only the nearest neighbours are listed, so longer bonds may be left out.", "Every value leaves out spin–orbit coupling, which in r²SCAN narrows the host's gap by 0.06 eV (7%).", "The host was relaxed with its symmetry kept. On a coarser k-mesh that both codes took, VASP's gap with the supercell's PAW files differs from our DFT code's in HSE06 by +0.009 eV (+0.9%), and in DD-RSH-CAM by +0.058 eV (+5.8%). The conduction-band bottom is set by our DFT code's gap, so depths below it from VASP's cells would change by as much against VASP's own.", "DD-RSH-CAM's share of exact exchange comes from the electronic permittivity in r²SCAN, and wasn't made self-consistent. Fitted to the screening in the random-phase approximation on r²SCAN's bands, its inverse range is 1.22 Å⁻¹.", "The search can still miss a lower structure. In 91 settled defects of a random sample, twelve further random starting structures at each charge that they held lowered the least energy at some Fermi level by over 0.1 eV in 11, in r²SCAN's first supercell. The median of those falls was 0.4 eV (17% of the gap), and the largest 1.9 eV. Counting unstable charges too, 27 of 424 states fell by over 0.1 eV. This record's values include no such further random structures.", "To scale any error here, 0.1 eV is 9.1% of this crystal's gap in HSE06. The tests and other runs of ours that the methods' notes cite mostly used earlier builds of the programs."], "on r²SCAN": ["Aligned by the mean electrostatic potential, HSE06's valence-band top lies 0.21 eV below r²SCAN's, and its conduction-band bottom 0.11 eV above r²SCAN's, whose gap is 0.78 eV with the supercell's settings. Unless it is said below, a deep level stays put while those edges move, so its depth changes by that edge's shift.", "With r²SCAN, VASP also relaxed the states that are stable or nearly so in a larger supercell, of 128 atoms whose images lie 15.7 Å apart, and corrected them likewise. That changed their energies by −0.04 eV at +2, −0.01 eV at +1, −0.09 eV at 0 and −0.20 eV at −1. In that cell they and the perfect crystal were last relaxed with four k-points in place of one, which by itself changed their energies by up to 0.12 eV, except that a state with a trapped or a widely spread carrier kept one, and takes that change from a state without it. The results include those changes, while the structures and the relaxation that follows a capture are the first cell's. Any other charge takes the change of the nearest one that was repeated. Counting from the valence-band top, the first cell alone gave (+1/0) at 1.01 eV.", "No negative state was found to be stable in the gap (though the crossing (0/−1) lies only 0.11 eV inside the conduction band).", "At a charge of +1, with five unpaired electrons and 91% of the atoms' spin on one Cr, it has 4 Si at 2.48 to 2.51 Å and 6 Ge at 2.78 to 2.84 Å. At a charge of 0, with four unpaired electrons and 92% of the atoms' spin on one Cr, it has 4 Si at 2.40 to 2.50 Å and 6 Ge at 2.76 to 2.82 Å.", "These energies put the crystal 14 meV per atom above its competing phases of other formulas, which is within the functional's error, so it is taken as level with them, which narrows the chemical potentials' range or fixes them. From its element at 0 K, whatever else that would form, it costs 0.79 eV less.", "At a charge of 0 the defect can capture a hole from the valence-band top, which frees 0.93 eV. The atoms then move, by 1.2 amu^½ Å in mass-weighted distance, and give 0.12 eV to phonons. By the forces that set off that motion, the phonons' mean energy is 37 meV. Any error in HSE06's gap passes into these energies. This isn't the light of a transition within Cr's own d or f shells, which wasn't calculated. In our tests of an earlier version of this method in GaN, emission peaks were 0.15 to 0.9 eV too low, or 4 to 26% of its gap. In r²SCAN a larger supercell with four k-points makes the relaxation energy 92% lower. If the defect's level is nearly degenerate, those four can hide a real Jahn–Teller distortion, and that cell's value may itself be too low. Neither cell's value is known to be right. This capture's own is the first cell's, so it and the distance, Huang–Rhys factor, barrier and emission that go with it can't be trusted. The zero-phonon line doesn't depend on it.", "Where Cr has a partly filled d or f shell, its levels are less sure, since r²SCAN misplaces such a shell.", "At a charge of +2 and −2, where it isn't stable, the last carriers may be the band's own, which only so small a cell holds near the defect.", "The chemical potentials rest on energies at 0 K in r²SCAN, by our DFT code, of the elements, the host and any competing phases, each relaxed within its symmetry and searched for lower magnetic states in small cells. Those phases were picked from lists of known and predicted crystals by earlier calculations and learned potentials' estimates, so one may have been missed. Unmeasured cells that seem to be only the host with a little of the guest weren't counted."], "on HSE06": ["Our DFT code then relaxed the perfect cell and five of the defect's structures in HSE06, on the same lattice. The perfect cell's atoms hardly moved. The valence-band top is the perfect cell's highest level, moved by HSE06's step from its k-point to the true top, and the gap of 1.1 eV is HSE06's by our DFT code.", "A carrier is widely spread in the hybrid. Such an electron's level is less sure, and for interstitial 3d metals in Si has come out too shallow.", "At each structure's end our DFT code searched for a lower electronic state, with the net spin free. The atoms were held in that search, so it can miss a state that is lower only once they have moved. For the states that count it found none more than 0.03 eV lower.", "With r²SCAN, VASP also relaxed the states that are stable or nearly so in a larger supercell, of 128 atoms whose images lie 15.7 Å apart, and corrected them likewise. That changed their energies by −0.04 eV at +2, −0.01 eV at +1, −0.09 eV at 0 and −0.20 eV at −1. In that cell they and the perfect crystal were last relaxed with four k-points in place of one, which by itself changed their energies by up to 0.12 eV, except that a state with a trapped or a widely spread carrier kept one, and takes that change from a state without it. HSE06 wasn't run in that cell, and its energies at those charges are given the same changes. Any other charge takes the change of the nearest one that was repeated.", "As the Fermi level rises through the gap, the defect's charge goes from +1 to 0. (+1/0) lies 1.06 eV above the valence-band top and 0.03 eV below the conduction-band bottom. No negative state was found to be stable in the gap (though the crossing (0/−1) lies only 0.31 eV inside the conduction band).", "Counting from the valence-band top, the study from r²SCAN's energies, in the same gap, has (+1/0) at 0.93 eV.", "At a charge of +1, with five unpaired electrons and 77% of the atoms' spin on one Cr, it has 4 Si at 2.50 Å and 6 Ge at 2.80 to 2.84 Å. At a charge of 0, with four unpaired electrons and 83% of the atoms' spin on one Cr, it has 4 Si at 2.43 to 2.51 Å and 6 Ge at 2.78 to 2.82 Å.", "The defect's own relaxation in HSE06 gained 0.02 eV at +2, 0.01 eV at +1, 0.04 eV at 0, 0.02 eV at −1 and 0.03 eV at −2. At a charge of 0 a carrier has a wide orbital, which in so small a cell gains up to 0.11 eV too much by exchange with itself, so it may be bound that much less.", "Where Cr has a partly filled d or f shell, its levels are less sure, since its starting structures and spins come from semilocal functionals, and a hybrid too can misplace such a shell."], "on DD-RSH-CAM": ["Our DFT code then relaxed the perfect cell and five of the defect's structures in DD-RSH-CAM, on the same lattice. The perfect cell's atoms hardly moved. The valence-band top is the perfect cell's highest level, moved by DD-RSH-CAM's step from its k-point to the true top, and the gap of 1.0 eV is DD-RSH-CAM's by our DFT code. DD-RSH-CAM's share of exact exchange falls from 100% at short range to 8% at long range, which is the inverse of the crystal's electronic permittivity, and is half way between at 0.4 Å.", "A carrier is widely spread in the hybrid. Such an electron's level is less sure, and for interstitial 3d metals in Si has come out too shallow.", "At each structure's end our DFT code searched for a lower electronic state, with the net spin free. The atoms were held in that search, so it can miss a state that is lower only once they have moved. At a charge of −1 it found a state 0.06 eV lower, with a net moment of 5.0 μB, which isn't counted, since a carrier is in a band or a wide orbital there, which gains too much by exchange with itself in so small a cell.", "With r²SCAN, VASP also relaxed the states that are stable or nearly so in a larger supercell, of 128 atoms whose images lie 15.7 Å apart, and corrected them likewise. That changed their energies by −0.04 eV at +2, −0.01 eV at +1, −0.09 eV at 0 and −0.20 eV at −1. In that cell they and the perfect crystal were last relaxed with four k-points in place of one, which by itself changed their energies by up to 0.12 eV, except that a state with a trapped or a widely spread carrier kept one, and takes that change from a state without it. DD-RSH-CAM wasn't run in that cell, and its energies at those charges are given the same changes. Any other charge takes the change of the nearest one that was repeated.", "As the Fermi level rises through the gap, the defect's charge goes from +1 to 0. (+1/0) lies 0.98 eV above the valence-band top and 0.03 eV below the conduction-band bottom. No negative state was found to be stable in the gap (though the crossing (0/−1) lies only 0.30 eV inside the conduction band).", "Counting from the valence-band top, the study from r²SCAN's energies, in HSE06's gap of 1.1 eV, has (+1/0) at 0.93 eV. That puts (+1/0) 0.17 eV below HSE06's conduction-band bottom.", "At a charge of +1, with five unpaired electrons and 80% of the atoms' spin on one Cr, it has 4 Si at 2.51 Å and 6 Ge at 2.80 to 2.84 Å. At a charge of 0, with four unpaired electrons and 83% of the atoms' spin on one Cr, it has 4 Si at 2.51 Å and 6 Ge at 2.80 to 2.83 Å.", "In DD-RSH-CAM some of the charge is in a band at a charge of −2, so that state is left out.", "The defect's own relaxation in DD-RSH-CAM gained 0.02 eV at +2, 0.02 eV at +1, 0.09 eV at 0 and 0.16 eV at −1. At a charge of 0 a carrier has a wide orbital, which in so small a cell gains up to 0.14 eV too much by exchange with itself, so it may be bound that much less.", "Where Cr has a partly filled d or f shell, its levels are less sure, since its starting structures and spins come from semilocal functionals, and a hybrid too can misplace such a shell."]}, "run_times": ["HSE06 single point, with a search for lower states, in our DFT code (54 atoms): 17 s on one H200.", "HSE06 relaxation, with a search for lower states, in our DFT code, 5 runs (54 to 55 atoms): 9 to 37 s each on one H200.", "HSE06 band edges of the host in our DFT code (2 atoms): 6 s on 16 vCPUs (AMD EPYC).", "HSE06 relaxation, with a search for lower states, in our DFT code (55 atoms): 17 s on one H100.", "DD-RSH-CAM single point, with a search for lower states, in our DFT code (54 atoms): 19 s on one H100.", "DD-RSH-CAM relaxation, with a search for lower states, in our DFT code, 6 runs (54 to 55 atoms): 12 to 47 s each on one H200.", "DD-RSH-CAM band edges of the host in our DFT code (2 atoms): 13 s on 16 vCPUs (AMD EPYC).", "HSE06 single point of a reference in our DFT code (2 atoms): 29 s on 8 vCPUs (AMD EPYC).", "r²SCAN single point, with a search for lower states, in our DFT code, 3 runs (54 to 55 atoms): 42 to 156 s each on 8 vCPUs (AMD EPYC).", "r²SCAN single point of a reference in our DFT code (2 atoms): 8 s on 8 vCPUs (AMD EPYC)."]}